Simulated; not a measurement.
{"formula": "Gd2ZnPo2O6(SO4)2", "space_group": "P-1", "property": "refractive index and optical absorption", "method": {"name": "r²SCAN by independent particles, moved to HSE06's gap, without excitons, local fields, phonons or spin–orbit coupling", "program": "dft", "known_error": "We have no test on magnets, and in our tests on 54 other crystals with direct gaps over 1.2 eV, it missed the refractive index measured below the gap by 3% on average."}, "notes": ["In a magnet one shift for all transitions is crude, and those within an ion's own shell, which colour many such crystals, are missing. If p, d or f levels of Po form a band edge, spin–orbit coupling mixes them, which can brighten a weak or forbidden transition, though not one that parity forbids, and can shrink the spread between polarisations. r²SCAN misplaces the f levels of Gd, so the transitions from or to them are unreliable.", "Spin–orbit coupling, which is left out, narrows the band gap by an estimated 0.53 eV, and may move the onsets by as much.", "The onsets share the error of HSE06's gap. We have no test against measurement on compounds of Po or At, and in our tests on 56 of Tl, Pb or Bi, HSE06 without spin–orbit coupling missed the measured gap by 0.5 eV on average, and was usually too wide.", "Coordinates of k are in the reciprocal axes of the conventional cell.", "The remaining notes are on the crystal's structure and ground state.", "Nearly all the compounds of Po from which the hull is built are copies of like elements' compounds, so a missing competing phase is likelier than usual.", "Without spin–orbit coupling, the gap in r²SCAN of a compound of Pb, Bi or Po can be far wider than the real one, as it is in PbTe and Bi₂Te₃.", "With spin–orbit coupling a gap in r²SCAN is usually too narrow, so it needn't be nearer the real one than the gap without.", "r²SCAN can choose the wrong magnetic order, or give one to a crystal that really has none."], "caution": "The crystal's structure or ground state is in some doubt; see the notes after the results.", "values": {"refractive_index_at_long_wavelengths": 1.87, "electronic_permittivity": 3.49, "refractive_index_at_589_nm": 1.9, "refractive_index_at_589_nm_by_polarisation": {"at 27° from c": 1.85, "at 51° from a": 1.9, "at 39° from a": 1.94}, "birefringence_at_long_wavelengths": 0.082, "birefringence_at_589_nm": 0.092, "abbe_number": 44, "onset_of_direct_absorption_at_1_per_μm_eV": 5.65, "onset_above_band_gap_eV": 0.21, "onset_of_direct_absorption_at_10_per_μm_eV": 6.29, "direct_absorption_at_589_nm_per_μm": 0, "efficiency_of_an_ideal_solar_cell_0.5_μm_thick_by_direct_absorption_percent": 0.0}, "structure": {"cell": {"a": 5.329, "b": 7.92, "c": 8.123, "alpha": 62, "beta": 73.1, "gamma": 83.75}, "sites": [["Gd", "2i", 0.0633, 0.256, 0.5189], ["Zn", "1a", 0, 0, 0], ["Po", "2i", 0.5111, 0.7325, 0.1372], ["S", "2i", 0.2602, 0.7498, 0.7554], ["O", "2i", 0.1558, 0.5821, 0.7586], ["O", "2i", 0.1424, 0.7583, 0.9399], ["O", "2i", 0.186, 0.9189, 0.5929], ["O", "2i", 0.2608, 0.9416, 0.153], ["O", "2i", 0.2479, 0.5591, 0.3843], ["O", "2i", 0.2625, 0.1913, 0.7498], ["O", "2i", 0.4532, 0.2622, 0.2736]], "relaxed_in": "r²SCAN", "starting_structure": "a guess, made by putting other elements into another crystal's structure, with its cell estimated from like compounds, by learned potentials and a fit to DFT's volumes"}, "ground_state": {"method": "r²SCAN", "program": "dft", "energy_above_hull_meV_per_atom": 0, "magnetic_order": "antiferromagnetic", "kind_of_order_is_decided_in_this_method": false}, "notes_on_the_results": {"notes": ["Every transition is moved up by 1.44 eV, which makes the least direct gap 5.65 eV, as in HSE06. The band gap in HSE06 is 5.44 eV, and without phonons nothing is absorbed between the two.", "The transition across r²SCAN's least direct gap, at the zone-boundary point k = (0, 0.5, 0.5), is forbidden or nearly so: its Kane energy 2|p|²/m is under 0.01 eV. The first transition at that point whose mean Kane energy is 1 eV or more lies 1.15 eV higher.", "Some polarisation reaches 1 per μm at 5.65 eV, and at 6.39 eV all of them do, a spread of 0.74 eV. The first polarisation lies at 10° from a and the last at 36° from b, 89° apart.", "Up to 13 eV, the mean ε₂, smoothed by 0.1 eV, has a peak of 4.4 at 7.3 eV.", "The remaining notes are on the crystal's structure and ground state.", "The magnetic order is undecided, since the lowest states are too close to rank with confidence."]}, "run_times": {"this_property": ["HSE06 single point with band energies (21 atoms, 24 k-points, bands at 5 k-points, spin-polarised): 54 s on 16 vCPUs (AMD EPYC).", "r²SCAN single point with independent-particle optics, 2 runs (21 atoms, 140 k-points, spin-polarised): 4.8 min (1 k-point for the optics, 61 empty bands) and 41 min (87 empty bands, k·p interpolation between the k-points) on 16 vCPUs (Intel Xeon).", "Together these used 12 vCPU-hours."]}}